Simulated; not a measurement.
{"formula": "Sr2AlGeP", "space_group": "P2_1/m", "property": "point defect", "of": {"defect": "B on Ge's site"}, "method": {"name": "r²SCAN+rVV10 supercell at one k-point, searched from several starting structures in PBEsol, corrected for its size, and set against HSE06's band edges", "program": "VASP 6.6.1, with our DFT code for the band edges and the permittivity, and pydefect 0.10.1 for the correction", "known_error": "Twenty-four acceptors' levels were 0.26 eV from measured ones on average, and mostly too deep; formation energies were 0.5 eV off for Schottky and Frenkel pairs, nearly all in halides, and a like calculation of neutral oxygen vacancies was 0.8 eV off."}, "notes": ["Charges from +1 to −1 were calculated, in a supercell of 50 atoms whose images lie 10.9 Å apart. There, at one mean-value k-point, away from Γ, VASP relaxed nine defect structures with PBEsol, and then, with r²SCAN+rVV10, the best at each charge that the defect held. A relaxation stops, often at its first step in the second functional, once it is predicted to gain under 4 meV more in the first or 8 meV in the second, and that gain is counted. One that runs out of steps may have up to 50 meV left. The size correction (after Kumagai and Oba) uses a static permittivity of 17 to 22 by axis.", "Only the nearest neighbours are listed, so longer bonds may be left out."], "caution": "Some of these results are doubtful; see the notes after them.", "structure": {"cell": {"a": 7.521, "b": 4.246, "c": 9.296, "beta": 107.16}, "sites": [["Sr", "2e", 0.176, 0.25, 0.4004], ["Sr", "2e", 0.2295, 0.25, 0.9625], ["Al", "2e", 0.5078, 0.25, 0.7311], ["Ge", "2e", 0.6812, 0.25, 0.3031], ["P", "2e", 0.8235, 0.25, 0.8238]], "relaxed_in": "r²SCAN+rVV10", "starting_structure": "a calculated one from the Alexandria database"}, "values": {"host_band_gap_eV": 0.68, "stable_charges": [0, -1], "transition_levels": [{"charges": "0/-1", "above_valence_band_eV": 0.38, "below_conduction_band_eV": 0.3}], "formation_energy_with_fermi_level_at_valence_band_top_eV": {"+1": 2.87, "0": 2.65, "-1": 3.03}, "formation_energy_with_fermi_level_in_mid_gap_eV": 2.65, "growth_for_these_energies": {"favours_the_defect": "most", "chemical_potentials_from_elements_at_0_K_eV": {"B": -0.48, "Ge": -0.63}, "in_equilibrium_with": ["the phases into which the crystal would decompose, in its place", "solid Sr₃Al₂Ge₂ from the Materials Project", "solid SrGe from the Materials Project", "solid SrAlGe (structure by analogy)", "solid SrB₆ from the Materials Project"]}, "unpaired_electrons": {"0": 1, "-1": 0}, "capture_of_a_carrier": {"charge_before": -1, "captures": "hole", "zero_phonon_line_eV": 0.38, "relaxation_energy_eV": 0.45, "mean_phonon_energy_meV": 25, "huang_rhys_factor": 18.0, "classical_barrier_to_nonradiative_capture_eV": 0.0, "emission_peak_if_radiative_eV": null, "emission_width_at_300_K_eV": null}}, "ground_state": {"method": "r²SCAN+rVV10", "program": "our DFT code", "energy_above_hull_meV_per_atom": 47, "magnetic_order": "none"}, "notes_on_the_results": {"notes": ["Aligned by the mean electrostatic potential, HSE06's valence-band top lies 0.20 eV below r²SCAN+rVV10's, and its conduction-band bottom 0.09 eV above r²SCAN+rVV10's, whose gap is 0.40 eV with the supercell's settings. Unless it is said below, a deep level stays put while those edges move, so its depth changes by that edge's shift.", "No positive state was found to be stable in the gap (though the crossing (+1/0) lies only 0.22 eV inside the valence band).", "At a charge of −1, it has 2 Al at 2.14 Å and 5 Sr at 3.20 to 3.58 Å, where Ge had 2 Al at 2.52 Å and 5 Sr at 3.39 to 3.56 Å. At a charge of 0, with one unpaired electron and 63% of the atoms' spin on one B, it has 2 Al at 2.13 Å and 4 Sr at 3.55 to 3.60 Å, where Ge had 2 Al at 2.52 Å and 5 Sr at 3.39 to 3.56 Å (of which 1 Sr is now 4.36 Å away), and lies 0.5 Å off the site.", "These energies put the crystal 47 meV per atom above its competing phases of other formulas, so it is taken as level with them, which narrows the chemical potentials' range or fixes them.", "At a charge of −1 the defect can capture a hole from the valence-band top, which frees 0.38 eV. The atoms then move, by 4.7 amu^½ Å in mass-weighted distance, and give 0.45 eV to phonons, which is more than that, so it gives off no light. Of that relaxation, 0.07 eV is the correction for the cell's size, mostly for the ions' polarisation beyond it. The motion and its forces are only those within the cell. By the forces that set off that motion, the phonons' mean energy is 25 meV, and so the Huang–Rhys factor is 18. The two states' parabolas cross 0.00 eV up, which is the classical barrier to capture without light. Any error in HSE06's gap passes into these energies. Stiff modes rule the phonons' mean energy, so the Huang–Rhys factor is a lower bound. In our tests in GaN, this method's emission peaks were 0.15 to 0.9 eV too low.", "The remaining notes are on the crystal's structure and ground state.", "In r²SCAN+rVV10, a gap as narrow as this crystal's is often half the real one, or less."]}, "run_times": {"this_property": ["Our DFT code, r²SCAN single point, 2 runs (10 atoms): 9 s (36 k-points) and 24 s (144 k-points) on 4 vCPUs (AMD EPYC).", "Our DFT code, r²SCAN single point with band energies (10 atoms, 84 k-points, bands at 142 k-points): 16 s on 16 vCPUs (AMD EPYC).", "Our DFT code, r²SCAN single point with band energies, 3 runs (10 atoms, 84 k-points): from 18 s to 19 s (both of those: bands at 30 k-points) on 4 vCPUs (AMD EPYC), summing to 55 s.", "Our DFT code, HSE06 single point with band energies (10 atoms, 48 k-points, bands at 4 k-points): 1.9 min on 16 vCPUs (Intel Xeon).", "Our DFT code, r²SCAN single point with band energies (10 atoms, 72 k-points, bands at 4 k-points): 12 s on 4 vCPUs (Intel Xeon).", "Our DFT code, r²SCAN DFPT Γ-point phonons, permittivity and Born charges with their ground state (10 atoms, 84 k-points, 360-point k-mesh for the density and further k-points of its own for the field's response): 4.4 min on 16 vCPUs (Intel Xeon).", "pydefect, finite-size charge corrections, 17 runs: 2 to 4 s each on 4 vCPUs, summing to 43 s.", "Its runs, timed or not, include those on the perfect crystal, and any on an element, but not those behind its hull of competing phases."]}}